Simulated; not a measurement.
{"formula": "MnHfV2O6", "space_group": "P1", "property": "refractive index and optical absorption", "method": {"name": "r²SCAN+U by independent particles, moved to HSE06's gap, without excitons, local fields, phonons or spin–orbit coupling", "program": "dft", "known_error": "We have no test on magnets, and in our tests on 54 other crystals with direct gaps over 1.2 eV, it missed the refractive index measured below the gap by 3% on average."}, "notes": ["The onsets share the error of HSE06's gap. In our tests on 44 magnetic insulators of 3d metals, HSE06 missed the measured gap, mostly an edge of absorption, by 0.7 eV on average, and was usually too wide.", "Coordinates of k are in the reciprocal axes of the conventional cell.", "The remaining notes are on the crystal's structure and ground state.", "In our tests on oxides, the gap in r²SCAN with a U missed measured ones by 0.5 eV on average, and was about as often too wide as too narrow.", "r²SCAN+U can choose the wrong magnetic order, or give one to a crystal that really has none."], "caution": "Some of these results are doubtful; see the notes after them.", "values": {"refractive_index_at_long_wavelengths": 2.19, "electronic_permittivity": 4.81, "refractive_index_at_589_nm": 2.33, "refractive_index_at_589_nm_by_polarisation": {"at 53° from b": 2.22, "at 8° from a": 2.31, "at 44° from c": 2.43}, "birefringence_at_long_wavelengths": 0.13, "birefringence_at_589_nm": 0.211, "abbe_number": null, "onset_of_direct_absorption_at_1_per_μm_eV": 2.55, "onset_above_band_gap_eV": 0.03, "onset_of_direct_absorption_at_10_per_μm_eV": 2.77, "direct_absorption_at_589_nm_per_μm": 0, "efficiency_of_an_ideal_solar_cell_0.5_μm_thick_by_direct_absorption_percent": 11.1}, "structure": {"cell": {"a": 5.21, "b": 5.227, "c": 5.527, "alpha": 89.37, "beta": 117.92, "gamma": 119.78}, "sites": [["Mn", "1a", 0, 0, 0], ["Hf", "1a", 0.9949, 0.4933, 0.4792], ["V", "1a", 0.5768, 0.2874, 0.859], ["V", "1a", 0.5778, 0.7906, 0.3597], ["O", "1a", 0.0712, 0.4104, 0.1486], ["O", "1a", 0.0904, 0.18, 0.646], ["O", "1a", 0.4666, 0.8913, 0.6401], ["O", "1a", 0.495, 0.0734, 0.1541], ["O", "1a", 0.7406, 0.6648, 0.1589], ["O", "1a", 0.742, 0.5577, 0.6405]], "relaxed_in": "r²SCAN+U (U = 1.7 eV on Mn and 1 eV on V)", "starting_structure": "a calculated one from the Alexandria database"}, "ground_state": {"method": "r²SCAN+U", "program": "dft", "energy_above_hull_meV_per_atom": 80, "magnetic_order": "ferrimagnetic"}, "notes_on_the_results": {"notes": ["Every transition is moved up by 1.34 eV, which makes the least direct gap 2.53 eV, as in HSE06. That is also its band gap, to within 0.02 eV.", "The transition across r²SCAN+U's least direct gap, at a point near k = (−0.21, 0.12, 0.08), is weak: its Kane energy 2|p|²/m is 0.04 eV, as a mean over polarisations. No transition at that point up to 3.0 eV higher has a mean Kane energy of 1 eV.", "The polarisations' onsets lie close together: their spread, from where one reaches 1 per μm to where all do, is 0.07 eV.", "Up to 10 eV, the mean ε₂, smoothed by 0.1 eV, has peaks of 2.5 at 2.9 eV, 1.8 at 4.9 eV and 3.4 at 6.0 eV.", "The mean index rises by 0.2662 from 656 to 486 nm, for an Abbe number of 5.0, which doesn't count, since the crystal absorbs at or near those wavelengths.", "Sunlight (AM1.5G) offers 5.9 mA/cm² above the band gap of 2.52 eV, of which a film 500 nm thick on a mirror, with no reflection at its front, absorbs 5.4. With only the radiative loss of a perfect absorber with that gap, a film's efficiency would be 11.1%. That is as uncertain as the absorption near the edge.", "The shift exceeds the gap that it corrects, so the strength of the absorption near the edge is uncertain. Where that absorption is strong, the index is uncertain too, even at long wavelengths. In a magnet one shift for all transitions is crude, and those within an ion's own shell, which colour many such crystals, are missing."]}, "run_times": {"this_property": ["HSE06 single point with band energies (10 atoms, 4×4×4 k-mesh, bands at 3 k-points, spin-polarised): 54 s on 16 vCPUs (AMD EPYC).", "r²SCAN+U single point with independent-particle optics (10 atoms, 7×7×7 k-mesh, 99 bands, k·p interpolation between the k-points, spin-polarised): 90 s on 16 vCPUs (AMD EPYC).", "r²SCAN+U single point with independent-particle optics (10 atoms, 7×7×7 k-mesh, 1 k-point for the optics, 33 empty bands, spin-polarised): 91 s on 16 vCPUs (AMD EPYC).", "Together these used 63 vCPU-minutes."]}}